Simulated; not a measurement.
{"formula": "La3GaSi2", "space_group": "Pnma", "property": "orbital make-up of the electronic states", "method": {"name": "r²SCAN, with Löwdin's projections of the states", "program": "our DFT code", "known_error": "In our tests on 61 crystals, our DFT code and VASP agreed within 0.05 eV on a centre and 1 point on a share nine times in ten, but another choice of orbitals often changes a share by 10 to 60% of itself, and typically moves a centre by 0.1 eV, or by 0.3 for an early metal's d and 0.7 for a metal's p."}, "notes": ["Our DFT code projects the states on free atoms' orbitals, made orthogonal by Löwdin's method, and our own script averages over energy, so counts and shares are approximate.", "A shell's centre is the mean energy of the middle 80% of its filled states, over all its element's atoms, and its marks are the means around their 10% and 90% points. Its count includes its share of the bonds, so a formally empty shell has one too.", "Energies are from the Fermi level, and states are counted down to −12 eV, or −17 for La 5d, Ga 4s, Ga 4p and Si 3p. A shell may have gaps between its marks, so its centre is a mean and needn't be a level. Weight in a distant band can pull a mark far out, and the centre too.", "Densities of states are of both spins, and are converged to about 5%, except beside narrow peaks and in dips. Those at the Fermi level are averaged over about 0.1 eV, so beside a steep edge they take in its tail.", "The rest of the states lies in shells that aren't named, such as most elements' outer s, or in no orbital, as between the atoms. Most metals' empty p shells aren't projected on, so their neighbours' counts and shares take in part of that weight.", "The d shell of La is wide enough to take in part of the neighbours' states, so its weight in the filled states and at the Fermi level can be too high.", "The f shell of La is empty in the free atom, so its count is mixed in from other states, and its weight in the filled states and at the Fermi level depends much on the projection.", "The remaining notes are on the crystal's structure and ground state.", "r²SCAN can give a metal moments that are too large, or that the real one lacks, and can choose the wrong order."], "structure": {"cell": {"a": 12.257, "b": 4.276, "c": 12.313}, "sites": [["La", "4c", 0.0625, 0.25, 0.1165], ["La", "4c", 0.1902, 0.25, 0.7997], ["La", "4c", 0.3813, 0.25, 0.0616], ["Ga", "4c", 0.1395, 0.25, 0.3621], ["Si", "4c", 0.302, 0.25, 0.4887], ["Si", "4c", 0.4637, 0.25, 0.819]], "relaxed_in": "r²SCAN", "starting_structure": "a calculated one from the Alexandria database"}, "values": {"filled_shells": {"La 5d": {"electrons_per_atom": 2.2, "centre_eV": -1.73, "lower_mark_eV": -6.1, "upper_mark_eV": -0.3}, "La 4f": {"electrons_per_atom": 0.1, "centre_eV": -1.41, "lower_mark_eV": -4.5, "upper_mark_eV": -0.3}, "Ga 4s": {"electrons_per_atom": 1.0, "centre_eV": -6.9, "lower_mark_eV": -9.0, "upper_mark_eV": -3.6}, "Ga 4p": {"electrons_per_atom": 2.1, "centre_eV": -2.99, "lower_mark_eV": -7.6, "upper_mark_eV": -0.7}, "Si 3p": {"electrons_per_atom": 2.9, "centre_eV": -2.05, "lower_mark_eV": -4.4, "upper_mark_eV": -0.9}}, "states_at_the_fermi_level_per_eV_per_atom": 0.53, "mean_states_per_eV_per_atom_in_ranges_from_the_fermi_level": {"−1.5 to 0 eV": 0.69, "−0.3 to 0 eV": 0.51, "0 to 0.3 eV": 0.46, "0 to 1.5 eV": 0.77}, "shares_at_the_fermi_level_percent": {"La 5d": 70, "Si 3p": 11, "La 4f": 5, "Ga 4p": 4, "Ga 4s": 2, "the rest": 8}, "states_at_the_fermi_level_per_eV_per_atom_of_its_element": {"La 5d": 0.74, "La 4f": 0.055, "Ga 4s": 0.049, "Ga 4p": 0.14, "Si 3p": 0.18}}, "ground_state": {"method": "r²SCAN", "program": "our DFT code", "energy_above_hull_meV_per_atom": 59, "magnetic_order": "antiferromagnetic"}, "notes_on_the_results": {"notes": ["Within 1.5 eV of the Fermi level the density of states, per eV and atom and averaged over about 0.1 eV, is highest (1.19) at the upper end of that range. Within 1.5 eV of the Fermi level it is lowest (0.42) at −0.10 eV."]}, "run_times": {"this_property": ["Our DFT code, r²SCAN single point with density of states (24 atoms, 72 k-points, 540-point k-mesh for the density of states, spin-polarised): 4.9 min on 16 vCPUs (AMD EPYC)."]}}